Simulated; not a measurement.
{"formula": "Ag6RuF12", "space_group": "R-3", "property": "electric field gradients and quadrupole couplings", "method": {"name": "r²SCAN", "program": "dft", "known_error": "In our tests on 74 crystals, none a known magnet or with a U, 83 quadrupole couplings lay typically 10% from the measured ones, but small ones can be far off, and in four salts with nearly degenerate d orbitals Fe's Mössbauer splittings were mostly 1.6 to 3 times too large."}, "notes": ["The gradients are for atoms at rest. Vzz is the tensor's principal value of largest size. A coupling is the size of eQVzz/h, for the isotope's tabulated quadrupole moment Q (Stone, IAEA, INDC(NDS)-0833, 2021). A site's number counts its element's sites in the structure's order.", "The gradients are those of the magnetic state, whose order, uneven filling of the orbitals or slight distortion can give a site a gradient or an asymmetry that the structure's symmetry forbids. Where it makes a site's atoms differ, the largest is given. An NQR line leaves out the hyperfine field of that order, which would split it.", "The remaining notes are on the crystal's structure and ground state.", "r²SCAN can choose the wrong magnetic order, or give one to a crystal that really has none."], "caution": "The crystal's structure or ground state is in some doubt; see the notes after the results.", "values": {"sites": {"Ag": {"Vzz_1e21_V_per_m2": 3.38, "asymmetry": 0.67}, "Ru": {"Vzz_1e21_V_per_m2": 5.83, "asymmetry": 0.0, "Vzz_axis": "along c", "isotope": "101Ru", "quadrupole_coupling_size_MHz": 64.8, "highest_NQR_line_MHz": 19.4}, "F1": {"Vzz_1e21_V_per_m2": 6.5, "asymmetry": 0.46}, "F2": {"Vzz_1e21_V_per_m2": 12.4, "asymmetry": 0.13}}}, "structure": {"cell": {"a": 10.084, "c": 9.777}, "sites": [["Ag", "18f", 0.0348, 0.2475, 0.6466], ["Ru", "3a", 0, 0, 0], ["F", "18f", 0.0159, 0.2261, 0.3943], ["F", "18f", 0.0526, 0.1772, 0.8924]], "relaxed_in": "r²SCAN", "starting_structure": "a calculated one from the Alexandria database"}, "ground_state": {"method": "r²SCAN", "program": "dft", "energy_above_hull_meV_per_atom": 12, "magnetic_order": "antiferromagnetic"}, "notes_on_the_results": {"notes": ["By Löwdin's projections, Ru's d orbitals hold 5.78 electrons, and dxy + dx²−y² − (dxz + dyz)/2 − dz² is +0.07, with z along the axis of Vzz. These counts move charge from anions to cations, so they compare only between sites with like neighbours, and to about 0.03 electron. A positive imbalance makes Vzz more positive, but uneven p orbitals, which aren't counted, often outweigh it.", "The remaining notes are on the crystal's structure and ground state.", "Without a U, the gap in r²SCAN of a compound with moments on an open d shell can be several times too narrow.", "The ground state leaves out spin–orbit coupling, which is strong on Ru, and can change or remove the moments, and with them the order and any gap."]}, "run_times": {"this_property": ["r²SCAN single point with electric field gradients (38 atoms, 162 k-points, spin-polarised): 1.7 min on 16 vCPUs (AMD EPYC).", "r²SCAN single point (38 atoms, 162 k-points, spin-polarised): 2.4 min on 16 vCPUs (AMD EPYC).", "Together these used 65 vCPU-minutes."]}}